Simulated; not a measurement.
{"film": "amorphous InGaZnO₄ of low density (5.53 g/cm³)", "defect": "one added H", "method": "Plane-wave PAW DFT in VASP 6.6.1, with the potentials In_d, Ga_d_GW, Zn, O and H, at 450 eV, in a periodic amorphous cell of about 72 metal atoms, made self-consistent at the one k-point (¼, ¼, ¼). Each run begins with a rough one in PBEsol, which in a charged cell gives a BRMIX warning, as it starts from neutral atoms. Every run is a single point at a structure that r²SCAN relaxed in our DFT code, in a cell that a learned potential had quenched. A defect's structure is a minimum from a search about one site. It needn't be the lowest there, nor its charge the stable one. The cell has one defect for about 100 O, and a uniform background cancels any charge. Its O are matched to the perfect film's by the least movement, which also names any vacant site, and a distance from the defect is from the nearest of that site and its H. r²SCAN and LAK are meta-GGAs, and HSE06 is a screened hybrid. A quadrupole coupling, as NMR sees it, is C_Q = eQV_zz/h, where V_zz is the largest principal value in size of the electric field gradient at the nucleus, with the atoms at rest and no spin. η is that tensor's asymmetry, from 0 to 1, and near 1 the sign of C_Q means little. Q is 2.85783 for ²H, −25.58 for ¹⁷O, 772 for ¹¹⁵In, 107 for ⁷¹Ga and 122 for ⁶⁷Zn, in mb (Pyykkö, Mol. Phys. 116, 1328, 2018), the last good to 8%. The cores are frozen, so their polarisation is left out. The atoms described are any H, any hydroxyl's O, the nearest metal to any H on metal and, where electrons are trapped, the nearby metal or pair of metals whose spheres gain most s electrons in r²SCAN. Beside an H, those must also match the metals that hold the electrons in our DFT code. If that leaves no O or no metal, the most changed one is added, which is that within 4 Å whose 1s level the defect moves most, up or down. In, Ga and Zn count as bonded to O within 2.65, 2.35 and 2.5 Å, and to H within 2.45, 2.2 and 2.25, and H to O within 1.3.", "film's_making": "The film is modelled by 8 cubic, periodic and stoichiometric cells of 168 atoms, with no surface and no hydrogen of their own. A learned potential cooled each from a melt, at 10 K/ps from 1,900 to 700 K, in a swollen box that it then released, which left it less dense, with wider voids. r²SCAN relaxed the cells to zero pressure, though a cube keeps a shear stress of about 1 GPa, and aged them: it put a vacancy (neutral, and +2) or a proton at each O, or a hydride beside each metal atom, relaxed, undid that and relaxed again, and kept any form that was over 0.04 eV lower with no O–O or metal–metal bond. A wider search can still find lower ones. A sputtered or ALD film isn't made so, and its structure may differ.", "known_errors": "Against PySCF's r²SCAN with all electrons in 11 small molecules, the gradients at In, Ga and Zn were on average 10 to 12% too small with the usual potentials, and 2 to 4% with semicore ones, which free the next s and p shells. With either they were about 4% too small at O, and 3% too large at H. In four cells of amorphous InGaZnO₄, semicore potentials raised In's by 10%, Ga's by 9% and Zn's by 4%. No value here is corrected for that. In five defects' cells with the usual potentials, a cutoff of 600 eV or four k-points moved an element's in r²SCAN by under 1% on average. No larger cell was tried, and no second code has repeated a film.", "lab_check": "Against seven measured couplings of Zn, Ga and O in crystalline oxides and hydroxides, r²SCAN's median miss was 20%, which misses our bar of 15%, LAK's 20% and HSE06's 18%. r²SCAN's were 20 to 26% too small at three Ga, 43% at the one Zn, and up to 17% too large at three O. With semicore potentials, which we tried afterwards, its median miss was 18%. We found none at In or H, or in a film.", "series": "Quadrupole couplings: added H atoms in amorphous InGaZnO₄ of low density (5.53 g/cm³)", "cell": {"name": "cell 3, site 116", "atoms_with_no_defect": "In24 Ga24 Zn24 O96", "side_Å": 13.13, "film's_density_g/cm³": 5.53}, "charge": "−1", "hydrogen_is": "a hydroxyl", "atoms_within_4_Å_of_the_defect_or_described_below,_by_their_numbers_in_this_cell,_xyz_in_Å": "H 168: 0.00 0.00 0.00; O 132: 0.44 -0.79 0.33; O 154: -2.16 -0.01 1.12; Zn 49: -1.00 -1.52 1.68; Zn 50: 0.69 -2.24 -0.97; Zn 54: 2.62 -0.58 0.55; O 156: -0.09 0.51 -2.95; O 116: 2.57 1.20 1.32; O 114: 2.48 -1.31 -1.44; Zn 62: -1.58 -1.02 -2.54; O 93: -0.62 -2.58 -2.29; O 137: 0.01 -1.24 3.37; Zn 59: 1.83 -0.44 -3.09; O 100: 2.46 -2.19 1.66; Zn 56: -2.50 1.41 2.35; In 0: -3.77 -0.25 -0.09; In 2: -1.73 -3.91 0.93", "about_this_form": ["In r²SCAN this form's highest filled level lies over the conduction edge or within 0.3 eV of it, so in a larger cell the band may take its electrons.", "Its H is bonded as at charge +1, and metals nearby trap the two further electrons. Except in Ga-rich films with no In, such forms nearly always lie over their site's form at +1 in HSE06, even with the Fermi level at the conduction edge.", "The film doesn't go back once this defect is undone, so its changes include a lasting rearrangement."], "nuclei": [{"nucleus": "²H of atom 168", "is": "a hydroxyl's H", "neighbours_(and_how_many_O_each_metal_has)": "nearest O at 0.966 and 2.43 Å; its O has Zn at 1.96 Å (4 O), Zn at 2.10 Å (4 O), Zn at 2.20 Å (5 O)", "C_Q_MHz": {"r²SCAN": 0.304, "LAK": 0.305, "HSE06": 0.306}, "η": {"r²SCAN": 0.01, "LAK": 0.01, "HSE06": 0.01}}, {"nucleus": "¹⁷O of atom 132", "is": "a hydroxyl's O", "neighbours_(and_how_many_O_each_metal_has)": "Zn at 1.96 Å (4 O), Zn at 2.10 Å (4 O), Zn at 2.20 Å (5 O); H at 0.966 Å", "from_the_defect_Å": 0.97, "in_the_perfect_film": "Ga at 1.94 Å (4 O), Zn at 1.95 Å (4 O), Zn at 2.13 Å (4 O), In at 2.17 Å (5 O)", "moved_from_there_Å": 2.21, "in_the_perfect_film_in_r²SCAN": {"C_Q_MHz": 2.28, "η": 0.99}, "C_Q_MHz": {"r²SCAN": -6.74, "LAK": -6.99, "HSE06": -6.82}, "η": {"r²SCAN": 0.09, "LAK": 0.09, "HSE06": 0.09}}, {"nucleus": "¹¹⁵In of atom 2", "is": "a metal with a share of the trapped electrons", "neighbours": "O at 2.11, 2.13 and 2.41 Å; nearest metal Zn at 2.61 Å", "from_the_defect_Å": 4.38, "in_the_perfect_film": "O at 2.07, 2.07, 2.16, 2.17 and 2.22 Å; nearest metal Zn at 2.96 Å", "moved_from_there_Å": 0.36, "s_electrons_gained_in_r²SCAN": 0.23, "in_the_perfect_film_in_r²SCAN": {"C_Q_MHz": -119, "η": 0.64}, "C_Q_MHz": {"r²SCAN": 409, "LAK": -414, "HSE06": -435}, "η": {"r²SCAN": 0.97, "LAK": 0.98, "HSE06": 0.98}}], "other_atoms_within_4_Å": {"columns": "the atom (and its neighbours), its distance from the defect in Å, C_Q in MHz in the perfect film in r²SCAN, the same here in r²SCAN, LAK and HSE06, and η here in r²SCAN", "rows": ["O 154 (InZn2) 2.43 5.05 5.00 4.58 5.20 0.76", "Zn 49 (4 O) 2.48 22.8 9.6 10.4 10.5 0.77", "Zn 50 (4 O) 2.54 24.1 22.6 22.9 23.0 0.53", "Zn 54 (5 O, was 4 O) 2.74 22.0 -15.2 -15.3 -15.8 0.76", "O 156 (InGaZn2) 2.99 -2.73 -2.61 -2.44 -2.67 0.82", "O 116 (GaZn2) 3.13 4.89 4.96 4.61 5.10 0.31", "O 114 (GaZn3) 3.15 1.78 -2.45 -2.37 -2.54 0.56", "Zn 62 (4 O) 3.16 -30.5 -29.1 -29.3 -30.7 0.43", "O 93 (InZn2) 3.51 4.27 4.41 4.11 4.60 0.69", "O 137 (InZn3) 3.59 1.42 -1.22 -1.13 -1.35 0.19", "Zn 59 (4 O) 3.62 -11.6 -14.2 -14.5 -14.7 0.62", "O 100 (GaZn2) 3.69 5.06 4.93 4.59 5.10 0.58", "Zn 56 (4 O) 3.71 28.0 27.2 27.8 27.7 0.68", "In 0 (4 O) 3.78 -137 -198 -195 -214 0.39"]}, "run_times": ["r²SCAN ground state, with core levels and field gradients, in VASP, 2 runs (168 to 169 atoms): 877 to 896 s each on 16 vCPUs (AMD EPYC).", "LAK ground state, with core levels and field gradients, in VASP (169 atoms): 900 s on 16 vCPUs (AMD EPYC).", "HSE06 ground state, with core levels and field gradients, in VASP (169 atoms): 3,600 s on 16 vCPUs (AMD EPYC)."]}